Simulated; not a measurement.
{"formula": "CaRh6Bi4", "space_group": "P-6m2", "property": "relaxed structure and formation energy", "method": {"name": "r²SCAN", "program": "dft", "known_error": "On compounds other than oxides and halides in our tests, it missed measured formation enthalpies by 0.06 eV per atom and volumes by 1.6% on average. Its competing phases and elements may have used any of our builds. Put on one zero, their energies agreed within 0.13 meV per atom in nine of ten, but about one magnetic run in fifty ended in another state."}, "notes": ["A learned potential took the relaxation's first steps, and DFT finished it. No distortion of lower symmetry was looked for, except any that an order of spins or orbitals brings, so the crystal may be unstable against one.", "The values with spin–orbit coupling rest on a further run, with no atom moved. All the others leave it out. In our tests on four compounds of Pb, formation energies lay 0.12 eV per atom below measured enthalpies on average without the coupling, and 0.03 below with it.", "The hull is built from a list of measured and predicted phases of these elements, in the same method. Most of those were relaxed by a learned potential and then loosely by DFT, which in a few left the potential's cell as it was.", "In our tests the cohesive energies of 22 transition metals missed by 0.4 eV per atom on average, and a compound carries its elements' errors in proportion.", "Without spin–orbit coupling, which lowers free atoms of Tl, Pb, Bi and Po, the cohesive energy is too high.", "The states at the Fermi level are averaged over about 0.1 eV.", "A label such as Rh1 counts that element's sites, in the structure's order.", "The formation energy is relative to fcc Ca, fcc Rh and rhombohedral Bi.", "Our list of phases has no other structure of this formula, so none was compared."], "structure": {"cell": {"a": 7.806, "c": 4.098}, "sites": [["Ca", "1a", 0, 0, 0], ["Rh", "3j", 0.5373, 0.4627, 0], ["Rh", "3k", 0.2028, 0.7972, 0.5], ["Bi", "1c", "1/3", "2/3", 0], ["Bi", "3k", 0.8122, 0.1878, 0.5]], "relaxed_in": "r²SCAN", "before_relaxation": {"source": "a calculated one from the Alexandria database", "space_group": "P-6m2", "cell": {"a": 7.879, "c": 4.122}, "sites": [["Ca", "1a", 0, 0, 0], ["Rh", "3j", 0.5372, 0.4628, 0], ["Rh", "3k", 0.2021, 0.7979, 0.5], ["Bi", "1c", "1/3", "2/3", 0], ["Bi", "3k", 0.8118, 0.1882, 0.5]]}}, "values": {"formation_energy_eV_per_atom": -0.222, "energy_above_hull_meV_per_atom": 79, "cohesive_energy_eV_per_atom": 4.21, "band_gap_eV": 0.0, "states_at_fermi_level_per_eV_per_atom": 0.5, "unenhanced_sommerfeld_coefficient_mJ_per_K2_per_mol_of_atoms": 1.17, "density_g_per_cm3": 11.47, "volume_Å3_per_atom": 19.65, "magnetic_order": "none", "formation_energy_with_spin_orbit_eV_per_atom": -0.164, "band_gap_with_spin_orbit_eV": 0.0, "states_at_fermi_level_with_spin_orbit_per_eV_per_atom": 0.51, "dimensions_of_bonding": 3, "is_polar": false, "nearest_neighbours_Å": {"Rh–Bi": 2.65, "Ca–Bi": 3.26}, "neighbours": {"Ca": "6 Bi at 3.26 Å and 6 Rh at 3.42 Å", "Rh1": "5 Bi (1 at 2.76 and 4 at 2.77 Å) and 6 Rh (2 at 3.03 and 4 at 3.17 Å)", "Rh2": "4 Bi (2 at 2.65 and 2 at 2.70 Å), 6 Rh (2 at 3.06 and 4 at 3.17 Å) and 2 Ca at 3.42 Å", "Bi1": "9 Rh (6 at 2.70 and 3 at 2.76 Å) [tricapped trigonal prism]", "Bi2": "6 Rh (2 at 2.65 and 4 at 2.77 Å), 2 Ca at 3.26 Å and 2 Bi at 3.41 Å"}, "lowest_mixture_of_other_formulas": [{"formula": "RhBi", "space_group": "P6_3/mmc", "share_of_atoms": 0.455, "formation_energy_eV_per_atom": -0.192, "structure_is_from": "the Materials Project"}, {"formula": "Ca4Rh7Bi6", "space_group": "Im-3m", "share_of_atoms": 0.386, "formation_energy_eV_per_atom": -0.555, "structure_is_from": "Alexandria"}, {"formula": "Rh", "share_of_atoms": 0.159}], "energy_above_that_mixture_meV_per_atom": 79}, "notes_on_the_results": {"notes": ["The relaxed crystal is itself among the listed phases, one built by analogy with a form of CaRh₆As₄.", "No lower state came from starting with parallel spins."]}, "run_times": {"relaxation_and_ground_state": ["The learned potential PET-MAD, first guess at the structure, which DFT may not use (11 atoms): 18 s on 4 vCPUs (AMD EPYC).", "r²SCAN single point, 5 runs (11 atoms): from 21 s (225 k-points, light settings) to 49 s (588 k-points) on 4 vCPUs (Intel Xeon), summing to 2.8 min.", "r²SCAN relaxation (11 atoms, 225 k-points, 5 steps): 13 s on 16 vCPUs (Intel Xeon).", "r²SCAN single point with band energies (11 atoms, 250 k-points, bands at 120 k-points): 23 s on 16 vCPUs (Intel Xeon).", "r²SCAN single point with density of states (11 atoms, 112 k-points, 896-point k-mesh for the density of states): 35 s on 4 vCPUs (Intel Xeon).", "r²SCAN+SOC single point with density of states (11 atoms, 112 k-points, 896-point k-mesh for the density of states): 51 s on 16 vCPUs (Intel Xeon).", "Together these used 38 vCPU-minutes."]}}